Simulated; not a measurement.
{"formula": "C20H4F10O6", "space_group": "P2_1/c", "property": "doping limits", "method": {"name": "r²SCAN+rVV10 supercells of the charged native defects, at one k-point, corrected for their size, and set against HSE06's band edges", "program": "VASP 6.6.1, with our DFT code for the band edges and the permittivity, and pydefect 0.10.1 for the correction", "known_error": "Where two crystals' limits differed by 0.75 eV or more, the one with the lower value had reached the higher measured carrier density in 26 of 26 p-type pairs, mostly against three oxides, and 36 of 47 n-type ones, and in wide gaps the limits can be too hopeful by 0.7 eV or more."}, "notes": ["A limit is the Fermi level at which the first of these native defects costs nothing, and says nothing of whether a dopant dissolves or is shallow. The growth may be as rich in F as the element is at 0 K, and isn't limited by the hot gas.", "The remaining notes are on the crystal's structure and ground state.", "In a crystal of molecules, the gap in r²SCAN+rVV10 was typically 35 to 45% narrower than by G₀W₀ in our tests."], "caution": "Some of these results are doubtful; see the notes after them.", "structure": {"cell": {"a": 5.846, "b": 9.977, "c": 16.893, "beta": 108.88}, "sites": [["C", "4e", 0.0089, 0.187, 0.381], ["C", "4e", 0.0348, 0.0758, 0.3355], ["C", "4e", 0.1468, 0.1993, 0.8831], ["C", "4e", 0.2023, 0.0779, 0.2932], ["C", "4e", 0.3144, 0.1983, 0.8411], ["C", "4e", 0.3433, 0.1906, 0.2957], ["C", "4e", 0.3313, 0.6954, 0.4229], ["C", "4e", 0.409, 0.6732, 0.9564], ["C", "4e", 0.4746, 0.1878, 0.1784], ["C", "4e", 0.4674, 0.5618, 0.984], ["H", "4e", 0.1483, 0.6741, 0.4228], ["H", "4e", 0.4552, 0.6175, 0.4574], ["O", "4e", 0.2757, 0.1854, 0.1282], ["O", "4e", 0.3141, 0.6881, 0.3353], ["O", "4e", 0.4704, 0.6908, 0.2369], ["F", "4e", 0.0997, 0.0327, 0.6674], ["F", "4e", 0.1219, 0.0927, 0.9272], ["F", "4e", 0.1469, 0.6847, 0.0768], ["F", "4e", 0.2314, 0.5305, 0.7515], ["F", "4e", 0.4558, 0.0914, 0.8471]], "relaxed_in": "r²SCAN+rVV10", "starting_structure": "a measured one from the Crystallography Open Database"}, "values": {"host_band_gap_eV": 4.66, "p_type_limit_above_valence_band_eV": 0.9, "n_type_limit_below_conduction_band_eV": 2.45, "growth_for_these_limits": "the only one that competing phases leave", "are_only_lower_bounds": true}, "ground_state": {"method": "r²SCAN+rVV10", "program": "our DFT code", "energy_above_hull_meV_per_atom": 429, "magnetic_order": "none"}, "notes_on_the_results": {"notes": ["The limits are from vacancies of C, H, O and F; interstitial C, H, O and F; the antisites C on H, C on O, C on F, H on C, H on O, H on F, O on C, O on H, O on F, F on C, F on H and F on O. Of the sites of C and F, only three each were calculated. Net charges are in brackets, with any spin. The elements' usual charges are no guide here, so each is taken with its electrons paired at growing charges of both signs, up to one that is too great for it, and beyond 4 only as far as its ions' full charges lead. Unpaired electrons are tried where one of those states has a level for them. A listed state needn't be the defect's stable one anywhere in the gap, and at a high charge may include carriers that the host traps beside it. A defect that rebuilds its bonds in a way that wasn't calculated may cost less, which would make a limit too hopeful. The supercell has 160 atoms, and its images lie 11.6 Å apart. There, at one mean-value k-point, away from Γ, VASP relaxed 430 defect structures with PBEsol, and then, with r²SCAN+rVV10, each defect's best at each charge that it held. A relaxation stops, often at its first step in the second functional, once it is predicted to gain under 4 meV more in the first or 8 meV in the second, and that gain is counted. One that runs out of steps may have up to 50 meV left. The size correction (after Kumagai and Oba) uses a static permittivity of 2.4 to 3.2 by axis.", "Aligned by the mean electrostatic potential, HSE06's valence-band top lies 0.49 eV below r²SCAN+rVV10's, and its conduction-band bottom 0.49 eV above r²SCAN+rVV10's, whose gap is 3.68 eV with the supercell's settings. The chemical potentials are bounded by the crystal's competing phases, calculated in our DFT code with r²SCAN+rVV10 at 0 K, and by H₂ and O₂ at 1000 K and 1 bar, with free energies from CODATA and the NIST-JANAF tables. Any lower form of its own formula is ignored. These energies put the crystal 429 meV per atom above its competing phases of other formulas, so it is taken as level with them, which narrows the chemical potentials' range or fixes them. No growth is in equilibrium with so unstable a crystal. Its own atoms' chemical potentials are on average 0.43 eV higher than those that are used, and one element's may be many times that, which could shift a limit either way.", "p-type limit: 0.90 eV, counted from the valence-band top into the gap. With the Fermi level there, H on C (+) costs nothing. This is with chemical potentials, counted from the elements at 0 K, of 0.00 eV for C, −0.81 eV for H, −2.08 eV for O and −2.54 eV for F, in equilibrium with elemental C, solid CF₄ from the Materials Project, solid CO₂ from the Materials Project and solid HF from our own calculations. The limit depends on how stable solid HF really is, for which only a predicted structure was used.", "In that growth, with the Fermi level at the valence-band top, the formation energies, in the order in which the donors would pin it, are −0.90 eV for H on C (+), −0.14 eV for interstitial F (+), −0.10 eV for the H vacancy (+), −0.04 eV for O on H (+), −0.04 eV for the C vacancy (+, spin 1/2), −0.03 eV for the F vacancy (+), 0.45 eV for F on O (+), 0.51 eV for interstitial C (+, spin 1/2), 0.55 eV for C on F (+), 1.16 eV for interstitial C (2+), 1.36 eV for O on C (2+), 0.74 eV for O on F (+), 0.76 eV for O on C (+, spin 1/2), 0.99 eV for F on C (+), 1.03 eV for interstitial H (+), 1.13 eV for H on O (+), 1.45 eV for interstitial O (+, spin 1/2), 5.68 eV for C on O (2+), 2.97 eV for C on O (+, spin 1/2) and 3.16 eV for C on H (+). Where a defect costs more at a greater charge, by these energies it never takes that charge with the Fermi level in the gap. For a lower form of C on H (+) there is only a rough estimate from PBEsol, by which it would pin the Fermi level later. H on C (+) has 1 C at 1.09 Å, where C had 2 C at 1.21 to 1.35 Å (of which 1 C is now 2.05 Å away), and lies 2.0 Å off the site, and 2 H atoms have moved 1.4 to 1.5 Å towards the defect's site.", "n-type limit: 2.45 eV, counted from the conduction-band bottom into the gap. With the Fermi level there, H on C (−) costs nothing. This is in the same growth. The limit depends on how stable solid HF really is, for which only a predicted structure was used.", "In that growth, with the Fermi level at the conduction-band bottom, the formation energies, in the order in which the acceptors would pin it, are −2.45 eV for H on C (−), −2.25 eV for F on C (−), −1.22 eV for O on H (−), −1.17 eV for O on F (−), −0.97 eV for interstitial H (−), −0.88 eV for the O vacancy (−, spin 1/2), −0.40 eV for F on O (−), −0.39 eV for interstitial F (−), −0.21 eV for the F vacancy (−), −0.40 eV for O on H (2−, spin 1/2), −0.19 eV for the H vacancy (−), −0.21 eV for O on C (2−), −0.05 eV for O on C (−, spin 1/2), −0.09 eV for the C vacancy (2−), 0.42 eV for interstitial C (2−), 0.48 eV for H on O (−), 1.56 eV for H on C (3−), 0.60 eV for C on H (−), 1.22 eV for H on C (2−, spin 1/2), 0.74 eV for the C vacancy (−, spin 1/2), 0.91 eV for interstitial C (−, spin 1/2), 2.75 eV for C on O (2−), 5.38 eV for C on F (3−), 1.82 eV for C on O (−, spin 1/2), 3.67 eV for C on F (2−, spin 1/2) and 3.25 eV for C on F (−, spin 1). Where a defect costs more at a greater charge, by these energies it never takes that charge with the Fermi level in the gap. For the O vacancy (2−), a lower form of interstitial H (−), C on H (3−), a lower form of C on O (2−), a lower form of H on C (3−), a lower form of H on O (−), a lower form of O on C (2−), F on C (3−), F on C (5−), a lower form of F on O (−) and F on O (3−) there is only a rough estimate from PBEsol, by which each would pin the Fermi level later. H on C (−) has 1 C at 1.09 Å, where C had 2 C at 1.21 to 1.35 Å (of which 1 C is now 2.14 Å away), and lies 2.0 Å off the site, and one H atom has moved 2.2 Å towards the defect's site.", "HSE06 often falls short in a gap this wide. DD-RSH-CAM, a hybrid whose exact exchange follows the crystal's screening in r²SCAN, puts the band edges 7.0 eV apart, by our DFT code and without spin–orbit coupling. In oxides that is often 0.5 eV or more too wide. With its edges in place of HSE06's, the same defects would give a p-type limit of 2.15 eV and an n-type limit of 3.50 eV. That can't be trusted across so large a difference, but the limits from HSE06 are probably too hopeful.", "The C vacancy (2+), the C vacancy (4+), the C vacancy (3+), the H vacancy (3+), the H vacancy (2+), the O vacancy (2+), the O vacancy (+), the F vacancy (3+), the F vacancy (2+), interstitial C (4+), interstitial C (3+), interstitial H (3+), interstitial H (2+), interstitial O (2+), interstitial O (4+), interstitial O (3+), interstitial F (3+), interstitial F (2+), C on H (3+), C on O (4+), C on O (3+), C on F (3+), C on F (2+), H on C (3+), H on C (2+), H on O (3+), H on O (2+), H on F (2+), H on F (+), O on C (4+), O on C (3+), O on H (3+), O on H (2+), O on F (3+), O on F (2+), F on C (3+), F on C (2+), F on H (2+), F on H (+), F on O (3+) and F on O (2+) are left out, since each doesn't hold that charge here, and takes electrons from the valence band or from distant atoms. The C vacancy (4−), the C vacancy (3−), the H vacancy (3−), the H vacancy (2−), the O vacancy (4−), the O vacancy (3−), the F vacancy (3−), the F vacancy (2−), interstitial C (4−), interstitial C (3−), interstitial H (3−), interstitial H (2−), interstitial O (2−), interstitial O (−), interstitial F (3−), interstitial F (2−), C on O (4−), C on O (3−), H on O (3−), H on O (2−), H on F (2−), H on F (−), O on C (4−), O on C (3−), O on H (3−), O on F (3−), O on F (2−), F on H (2−) and F on H (−) are left out, since each doesn't hold that charge here, and gives electrons to the conduction band or to distant atoms. Whether a defect holds a charge was tested only in PBEsol or r²SCAN, so a state that is left out might be held with the Fermi level between r²SCAN's band edge and HSE06's. One of the runs for each of interstitial O (4+), interstitial F (+), O on C (2+), the C vacancy (2−) and interstitial O (2−) gave no usable energy, so a cheaper form may have been missed. A hole or an electron in a wide orbital that is made of a band's own states is taken to move with that band's edge from r²SCAN to HSE06. The formation energies above include that change, which is 0.98 eV for interstitial H (+), 1.95 eV for C on O (2+), 0.98 eV for H on O (+), 0.97 eV for C on F (3−), 0.49 eV for C on F (2−, spin 1/2) and 0.49 eV for O on H (2−, spin 1/2).", "The remaining notes are on the crystal's structure and ground state.", "Its volume ends 5% smaller than in the measured structure from which it began. The calculation leaves out thermal and zero-point expansion."]}, "run_times": {"this_property": ["Our DFT code, r²SCAN single point, 2 runs (80 atoms): 10 s (12 k-points) and 39 s (48 k-points) on 16 vCPUs (Intel Xeon).", "Our DFT code, r²SCAN single point with band energies, 3 runs (80 atoms): from 29 s (12 k-points, bands at 20 k-points) to 36 s (12 k-points, bands at 46 k-points) on 16 vCPUs (Intel Xeon), summing to 94 s.", "Our DFT code, HSE06 single point with band energies (80 atoms, 6 k-points, bands at 1 k-point): 3.0 min on 32 vCPUs (Intel Xeon).", "Our DFT code, r²SCAN DFPT Γ-point phonons, permittivity and Born charges with their ground state (80 atoms, 12 k-points, further k-points of its own for the field's response): 7.8 min on 16 vCPUs (Intel Xeon).", "pydefect, finite-size charge corrections, 473 runs: 2 to 5 s each on 4 vCPUs, summing to 19 min.", "Our DFT code, r²SCAN DFPT permittivity and Born charges with their ground state (80 atoms, 12 k-points, further k-points of its own for the field's response): 53 s on 16 vCPUs (Intel Xeon).", "Our DFT code, RPA@r²SCAN dielectric matrix at one q-point with its ground state (80 atoms, 2 k-points, 3,889 empty bands, 100 eV screening cutoff): 11 min on 16 vCPUs (Intel Xeon).", "Our DFT code, DD-RSH-CAM single point (80 atoms, 6 k-points): 4.2 min on 32 vCPUs (Intel Xeon).", "Our DFT code, DD-RSH-CAM's screened stand-in single point with band energies (80 atoms, 6 k-points, bands at 1 k-point): 5.4 min on 32 vCPUs (Intel Xeon).", "Its runs, timed or not, include those on the perfect crystal, and any on an element, but not those behind its hull of competing phases."]}}